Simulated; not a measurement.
{"formula": "La2AuGa10", "space_group": "I4/mmm", "property": "electric field gradients and quadrupole couplings", "method": {"name": "r²SCAN", "program": "dft", "known_error": "These runs use's own PAW data, which differ from the ground state's."}, "notes": ["The gradients are for atoms at rest. Vzz is the tensor's principal value of largest size. A coupling is the size of eQVzz/h, for the isotope's tabulated quadrupole moment Q (Stone, IAEA, INDC(NDS)-0833, 2021). A site's number counts its element's sites in the structure's order.", "Spin–orbit coupling is left out, which can move the gradients at and beside Au. In our tests it moved some heavy elements' by next to nothing, and Bi's in Bi₂Se₃ by over half."], "caution": "Some of these results are doubtful; see the notes after them.", "structure": {"cell": {"a": 4.501, "c": 25.668}, "sites": [["La", "4e", 0, 0, 0.1477], ["Au", "2a", 0, 0, 0], ["Ga", "4d", 0, 0.5, 0.25], ["Ga", "4e", 0, 0, 0.3012], ["Ga", "4e", 0, 0, 0.3965], ["Ga", "8g", 0, 0.5, 0.0531]], "relaxed_in": "r²SCAN", "starting_structure": "a guess, made by putting other elements into another crystal's structure, and relaxing or resizing it with learned potentials"}, "values": {"sites": {"La": {"Vzz_1e21_V_per_m2": 2.65, "asymmetry": 0.0, "isotope": "139La", "quadrupole_coupling_size_MHz": 13.2, "highest_NQR_line_MHz": 2.83}, "Au": {"Vzz_1e21_V_per_m2": 4.38, "asymmetry": 0.0, "Vzz_axis": "along c", "isotope": "197Au", "quadrupole_coupling_size_MHz": 57.9, "highest_NQR_line_MHz": 28.9}, "Ga1": {"Vzz_1e21_V_per_m2": -6.34, "asymmetry": 0.0, "isotope": "69Ga", "quadrupole_coupling_size_MHz": 26.2, "highest_NQR_line_MHz": 13.1}, "Ga2": {"Vzz_1e21_V_per_m2": -1.91, "asymmetry": 0.0, "isotope": "69Ga", "quadrupole_coupling_size_MHz": 7.89, "highest_NQR_line_MHz": 3.95}, "Ga3": {"Vzz_1e21_V_per_m2": -1.92, "asymmetry": 0.0, "isotope": "69Ga", "quadrupole_coupling_size_MHz": 7.93, "highest_NQR_line_MHz": 3.97}, "Ga4": {"Vzz_1e21_V_per_m2": 4.23, "asymmetry": 0.84, "isotope": "69Ga", "quadrupole_coupling_size_MHz": 17.5, "highest_NQR_line_MHz": 9.72}}}, "ground_state": {"method": "r²SCAN", "program": "dft", "energy_above_hull_meV_per_atom": 0, "magnetic_order": "none"}, "notes_on_the_results": {"notes": ["By Löwdin's projections in the DFT code, Au's d orbitals hold 9.48 electrons, and dxy + dx²−y² − (dxz + dyz)/2 − dz² is −0.02, with z along the axis of Vzz. These counts move charge from anions to cations, so they compare only between sites with like neighbours, and to about 0.03 electron. A positive imbalance makes Vzz more positive, but uneven p orbitals, which aren't counted, often outweigh it.", "The gradient at Au is less sure than the known error says. Those of linear gold(I) were 11 to 38% too small, and those of square-planar gold(III) up to 1.9 mm/s off, most of all where the measured one is near zero.", "At La, Ga1, Ga2, Ga3 and Ga4, a coarser mesh of k-points may change the gradient by up to a quarter, or by 0.04 × 10²¹ V/m² where it is small.", "Where the asymmetry is near 1, Vzz's sign and axis say little."]}, "run_times": {"this_property": ["r²SCAN single point with electric field gradients (13 atoms, 800 k-points): 98 s on 4 vCPUs (Intel Xeon).", "r²SCAN single point with electric field gradients on a coarser k-mesh as a check (13 atoms, 400 k-points): 50 s on 4 vCPUs (Intel Xeon).", "r²SCAN single point (13 atoms, 400 k-points): 40 s on 4 vCPUs (AMD EPYC).", "Together these used 13 vCPU-minutes."]}}